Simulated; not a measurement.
{"formula": "Ba6Ir5O16", "space_group": "Cmce", "property": "electric field gradients and quadrupole couplings", "method": {"name": "r²SCAN", "program": "dft", "known_error": "These runs use the DFT code's usual PAW data, as the ground state did."}, "notes": ["The gradients are for atoms at rest. Vzz is the tensor's principal value of largest size. A coupling is the size of eQVzz/h, for the isotope's tabulated quadrupole moment Q (Stone, IAEA, INDC(NDS)-0833, 2021). A site's number counts its element's sites in the structure's order.", "Spin–orbit coupling is left out, which can move the gradients at and beside Ir. In our tests it moved some heavy elements' by next to nothing, and Bi's in Bi₂Se₃ by over half.", "The gradients are those of the magnetic state, whose order, uneven filling of the orbitals or slight distortion can give a site a gradient or an asymmetry that the structure's symmetry forbids. Where it makes a site's atoms differ, the largest is given. An NQR line leaves out the hyperfine field of that order, which would split it.", "The remaining notes are on the crystal's structure and ground state.", "Without a U, r²SCAN can turn an insulating oxide or halide with moments into a metal.", "r²SCAN can give a metal moments that are too large, or that the real one lacks, and can choose the wrong order."], "caution": "Some of these results are doubtful; see the notes after them.", "structure": {"cell": {"a": 5.773, "b": 13.265, "c": 21.007}, "sites": [["Ba", "8f", 0, 0.0902, 0.3235], ["Ba", "8f", 0, 0.1139, 0.8319], ["Ba", "8f", 0, 0.1425, 0.5219], ["Ir", "4a", 0, 0, 0], ["Ir", "8f", 0, 0.1265, 0.0946], ["Ir", "8f", 0, 0.2483, 0.1857], ["O", "8e", 0.25, 0.2467, 0.25], ["O", "8f", 0, 0.0894, 0.1897], ["O", "8f", 0, 0.1043, 0.6891], ["O", "8f", 0, 0.1549, 0.0002], ["O", "16g", 0.2297, 0.2393, 0.1142], ["O", "16g", 0.2323, 0.0171, 0.0725]], "relaxed_in": "r²SCAN", "starting_structure": "a guess, made by putting other elements into another crystal's structure, and relaxing or resizing it with learned potentials"}, "values": {"sites": {"Ba1": {"Vzz_1e21_V_per_m2": -3.87, "asymmetry": 0.97, "isotope": "137Ba", "quadrupole_coupling_size_MHz": 22.1, "highest_NQR_line_MHz": 12.7}, "Ba2": {"Vzz_1e21_V_per_m2": 6.03, "asymmetry": 0.18, "isotope": "137Ba", "quadrupole_coupling_size_MHz": 34.4, "highest_NQR_line_MHz": 17.3}, "Ba3": {"Vzz_1e21_V_per_m2": 9.25, "asymmetry": 0.04, "isotope": "137Ba", "quadrupole_coupling_size_MHz": 52.8, "highest_NQR_line_MHz": 26.4}, "Ir1": {"Vzz_1e21_V_per_m2": 24.1, "asymmetry": 0.22, "Vzz_axis": "at 50° to its shortest bond (to O)", "isotope": "191Ir", "quadrupole_coupling_size_MHz": 476, "highest_NQR_line_MHz": 240}, "Ir2": {"Vzz_1e21_V_per_m2": 33.3, "asymmetry": 0.15, "Vzz_axis": "at 54° to its shortest bond (to O)", "isotope": "191Ir", "quadrupole_coupling_size_MHz": 657, "highest_NQR_line_MHz": 330}, "Ir3": {"Vzz_1e21_V_per_m2": 32.4, "asymmetry": 0.27, "Vzz_axis": "at 67° to its shortest bond (to O)", "isotope": "191Ir", "quadrupole_coupling_size_MHz": 639, "highest_NQR_line_MHz": 323}, "O1": {"Vzz_1e21_V_per_m2": 13.0, "asymmetry": 0.32, "isotope": "17O", "quadrupole_coupling_size_MHz": 8.03, "highest_NQR_line_MHz": 2.36}, "O2": {"Vzz_1e21_V_per_m2": -10.8, "asymmetry": 0.31, "isotope": "17O", "quadrupole_coupling_size_MHz": 6.68, "highest_NQR_line_MHz": 1.97}, "O3": {"Vzz_1e21_V_per_m2": 10.7, "asymmetry": 0.48, "isotope": "17O", "quadrupole_coupling_size_MHz": 6.64, "highest_NQR_line_MHz": 1.91}, "O4": {"Vzz_1e21_V_per_m2": -12.2, "asymmetry": 0.08, "isotope": "17O", "quadrupole_coupling_size_MHz": 7.58, "highest_NQR_line_MHz": 2.27}, "O5": {"Vzz_1e21_V_per_m2": -11.4, "asymmetry": 0.12, "isotope": "17O", "quadrupole_coupling_size_MHz": 7.03, "highest_NQR_line_MHz": 2.1}, "O6": {"Vzz_1e21_V_per_m2": -11.0, "asymmetry": 0.05, "isotope": "17O", "quadrupole_coupling_size_MHz": 6.79, "highest_NQR_line_MHz": 2.03}}}, "ground_state": {"method": "r²SCAN", "program": "dft", "energy_above_hull_meV_per_atom": 0, "magnetic_order": "ferromagnetic", "kind_of_order_is_decided_in_this_method": false}, "notes_on_the_results": {"notes": ["By Löwdin's projections in the DFT code, Ir1's d orbitals hold 7.19 electrons, and dxy + dx²−y² − (dxz + dyz)/2 − dz² is +0.43, with z along the axis of Vzz; Ir2's d orbitals hold 7.13 electrons, and dxy + dx²−y² − (dxz + dyz)/2 − dz² is +0.52, with z along the axis of Vzz; Ir3's d orbitals hold 6.99 electrons, and dxy + dx²−y² − (dxz + dyz)/2 − dz² is +0.40, with z along the axis of Vzz. These counts move charge from anions to cations, so they compare only between sites with like neighbours, and to about 0.03 electron. A positive imbalance makes Vzz more positive, but uneven p orbitals, which aren't counted, often outweigh it.", "The gradient at Ir1, Ir2 and Ir3 is less sure than the known error says.", "At Ba1, Ba2, Ba3, O1, O2, O3, O4, O5 and O6, a coarser mesh of k-points may change the gradient by up to a quarter, or by 0.04 × 10²¹ V/m² where it is small.", "Where the asymmetry is near 1, Vzz's sign and axis say little.", "The remaining notes are on the crystal's structure and ground state.", "The crystal's relaxation began in space group Cmc2_1 with 54 atoms in the primitive cell, and ended within 0.03 Å of the higher symmetry of space group Cmce.", "The magnetic order is undecided, since the lowest states are too close to rank with confidence.", "The ground state's Fermi level lies about 0.5 eV below a gap of about 0.3 eV, with 6 holes between them for every 54 atoms.", "Spin–orbit coupling takes the ground state's density of states at the Fermi level from 0.27 to 0.38 per eV per atom."]}, "run_times": {"this_property": ["r²SCAN single point with electric field gradients (54 atoms, 160 k-points, spin-polarised): 10 min on 16 vCPUs (Intel Xeon).", "r²SCAN single point with electric field gradients on a coarser k-mesh as a check (54 atoms, 96 k-points, spin-polarised): 7.3 min on 16 vCPUs (Intel Xeon).", "r²SCAN single point (54 atoms, 120 k-points, spin-polarised): 11 min on 16 vCPUs (AMD EPYC).", "Together these used 7.7 vCPU-hours."]}}